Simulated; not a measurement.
{"series": "Ions by the loss of F from TiF2X2, in the gas", "what_changes": "the ligand X", "about": "These values are gathered from the members' own records, and the series may have further members that aren't given here. A pair of members is compared in the methods that have both. The methods disagree on it if two put it in opposite orders, each by more than any stated margin, and it's otherwise too close to tell if one is within that margin. Signs are counted likewise. A percentage is null where the mean size is within the margin. Agreement between methods doesn't show that they're right.", "quantities": [{"quantity": "the threshold at 0 K of dissociative attachment, with the electron on what is lost, in eV", "methods_and_checks": ["A threshold is the least energy that an electron has to bring for the parts at rest, with no barrier or resonance calculated, and a negative one means that the step gives out energy. Single points in PySCF, in a triple-zeta basis with diffuse functions (quadruple zeta for CCSD(T)), on ωB97X-D3(BJ) structures, with a shared spin–orbit shift and, unless the value is vertical, zero-point energy. A member may never have been made. Each ion has the lowest form that any start reached. Other isomers weren't searched for, and may lie lower. Thresholds of attachment aren't checked against measurements."], "members": [{"member": "e⁻ + TiH2F2 → TiH2F + F⁻ (X = H)", "note": "In ωB97M-V, TiH2F slid away from the electronic state that it started in.", "ωB97M-V": 2.64, "PBE0-D3(BJ)": 2.75, "r²SCAN-D4": 3.07, "B2GP-PLYP-D3(BJ)": 2.73, "CCSD(T)": 2.85}, {"member": "e⁻ + TiF2Cl2 → TiFCl2 + F⁻ (X = Cl)", "ωB97M-V": 1.99, "PBE0-D3(BJ)": 2.16, "r²SCAN-D4": 2.54, "B2GP-PLYP-D3(BJ)": 2.2, "CCSD(T)": 2.26}, {"member": "e⁻ + TiF2(NMe2)2 → TiF(NMe2)2 + F⁻ (X = NMe2, dimethylamido)", "ωB97M-V": 2.65, "PBE0-D3(BJ)": 2.73, "r²SCAN-D4": 3.0, "B2GP-PLYP-D3(BJ)": 2.86}, {"member": "e⁻ + TiF2(OH)2 → TiF(OH)2 + F⁻ (X = OH, hydroxo)", "ωB97M-V": 2.27, "PBE0-D3(BJ)": 2.42, "r²SCAN-D4": 2.75, "B2GP-PLYP-D3(BJ)": 2.39, "CCSD(T)": 2.45}], "agreement": {"margin": 0.05, "all methods": {"on_each_member's_sign": {"agree": 4, "disagree": 0}, "on_each_pair's_order": {"agree": 5, "disagree": 1}}, "PBE0-D3(BJ) against ωB97M-V": {"on_each_member's_sign": {"agree": 4, "disagree": 0}, "on_each_pair's_order": {"agree": 5, "disagree": 0, "too_close_to_tell": 1}, "mean_difference": 0.128, "mean_absolute_difference_as_percent_of_the_mean_size": 5.3, "mean_absolute_difference_in_changes_between_members_as_percent_of_their_mean_size": 13.2}, "r²SCAN-D4 against ωB97M-V": {"on_each_member's_sign": {"agree": 4, "disagree": 0}, "on_each_pair's_order": {"agree": 5, "disagree": 0, "too_close_to_tell": 1}, "mean_difference": 0.452, "mean_absolute_difference_as_percent_of_the_mean_size": 19.0, "mean_absolute_difference_in_changes_between_members_as_percent_of_their_mean_size": 27.7}, "B2GP-PLYP-D3(BJ) against ωB97M-V": {"on_each_member's_sign": {"agree": 4, "disagree": 0}, "on_each_pair's_order": {"agree": 5, "disagree": 0, "too_close_to_tell": 1}, "mean_difference": 0.158, "mean_absolute_difference_as_percent_of_the_mean_size": 6.6, "mean_absolute_difference_in_changes_between_members_as_percent_of_their_mean_size": 19.1}, "CCSD(T) against ωB97M-V": {"on_each_member's_sign": {"agree": 3, "disagree": 0}, "on_each_pair's_order": {"agree": 3, "disagree": 0}, "mean_difference": 0.22, "mean_absolute_difference_as_percent_of_the_mean_size": 9.6, "mean_absolute_difference_in_changes_between_members_as_percent_of_their_mean_size": 13.8}}}, {"quantity": "the threshold at 0 K of dissociative ionisation, in eV", "methods_and_checks": ["A threshold is the least energy that an electron has to bring for the parts at rest, with no barrier or resonance calculated, and a negative one means that the step gives out energy. Single points in PySCF, in a triple-zeta basis with diffuse functions (quadruple zeta for CCSD(T)), on ωB97X-D3(BJ) structures, with a shared spin–orbit shift and, unless the value is vertical, zero-point energy. A member may never have been made. Each ion has the lowest form that any start reached. Other isomers weren't searched for, and may lie lower. The check that follows covers only the members that are marked as within it. On 16 measured thresholds of dissociative ionisation (of halomethanes, three hydrides and three carbonyls), ωB97M-V is off by a mean of 0.25 eV (2.1%), which passes the limit of 3% that was set beforehand, as do its trends."], "members": [{"member": "e⁻ + TiH2F2 → TiH2F⁺ (rearranged) + F + 2 e⁻ (X = H)", "note": "TiH2F⁺ has 1 new H–H contact at a bonding distance (0.77 Å). So this value isn't comparable with an intact ion's. ωB97M-V is 0.41 eV from CCSD(T) for this value, so the main value is unsure. CCSD(T) is unsure, since its triples move it by 0.60 eV for this value.", "ωB97M-V": 13.48, "PBE0-D3(BJ)": 13.44, "r²SCAN-D4": 13.96, "B2GP-PLYP-D3(BJ)": 13.55, "CCSD(T)": 13.89}, {"member": "e⁻ + TiF2Cl2 → TiFCl2⁺ + F + 2 e⁻ (X = Cl)", "ωB97M-V": 14.62, "PBE0-D3(BJ)": 14.5, "r²SCAN-D4": 14.63, "B2GP-PLYP-D3(BJ)": 14.54, "CCSD(T)": 14.66}, {"member": "e⁻ + TiF2(OH)2 → TiF(OH)2⁺ + F + 2 e⁻ (X = OH, hydroxo)", "ωB97M-V": 13.67, "PBE0-D3(BJ)": 13.57, "r²SCAN-D4": 13.73, "B2GP-PLYP-D3(BJ)": 13.64, "CCSD(T)": 13.75}], "agreement": {"margin": 0.05, "all methods": {"on_each_member's_sign": {"agree": 3, "disagree": 0}, "on_each_pair's_order": {"agree": 2, "disagree": 1}}, "PBE0-D3(BJ) against ωB97M-V": {"on_each_member's_sign": {"agree": 3, "disagree": 0}, "on_each_pair's_order": {"agree": 3, "disagree": 0}, "mean_difference": -0.0867, "mean_absolute_difference_as_percent_of_the_mean_size": 0.6, "mean_absolute_difference_in_changes_between_members_as_percent_of_their_mean_size": 7.0}, "r²SCAN-D4 against ωB97M-V": {"on_each_member's_sign": {"agree": 3, "disagree": 0}, "on_each_pair's_order": {"agree": 2, "disagree": 1}, "mean_difference": 0.183, "mean_absolute_difference_as_percent_of_the_mean_size": 1.3, "mean_absolute_difference_in_changes_between_members_as_percent_of_their_mean_size": 41.2}, "B2GP-PLYP-D3(BJ) against ωB97M-V": {"on_each_member's_sign": {"agree": 3, "disagree": 0}, "on_each_pair's_order": {"agree": 3, "disagree": 0}, "mean_difference": -0.0133, "mean_absolute_difference_as_percent_of_the_mean_size": 0.4, "mean_absolute_difference_in_changes_between_members_as_percent_of_their_mean_size": 13.2}, "CCSD(T) against ωB97M-V": {"on_each_member's_sign": {"agree": 3, "disagree": 0}, "on_each_pair's_order": {"agree": 2, "disagree": 1}, "mean_difference": 0.177, "mean_absolute_difference_as_percent_of_the_mean_size": 1.3, "mean_absolute_difference_in_changes_between_members_as_percent_of_their_mean_size": 32.5}}}, {"quantity": "the threshold at 0 K of dissociative attachment, with the electron on what remains, in eV", "methods_and_checks": ["A threshold is the least energy that an electron has to bring for the parts at rest, with no barrier or resonance calculated, and a negative one means that the step gives out energy. Single points in PySCF, in a triple-zeta basis with diffuse functions (quadruple zeta for CCSD(T)), on ωB97X-D3(BJ) structures, with a shared spin–orbit shift and, unless the value is vertical, zero-point energy. A member may never have been made. Each ion has the lowest form that any start reached. Other isomers weren't searched for, and may lie lower. Thresholds of attachment aren't checked against measurements."], "members": [{"member": "e⁻ + TiH2F2 → TiH2F⁻ + F (X = H)", "ωB97M-V": 4.81, "PBE0-D3(BJ)": 4.8, "r²SCAN-D4": 5.23, "B2GP-PLYP-D3(BJ)": 5.03, "CCSD(T)": 5.11}, {"member": "e⁻ + TiF2Cl2 → TiFCl2⁻ + F (X = Cl)", "note": "ωB97M-V is 0.43 eV from CCSD(T) for this value, so the main value is unsure. CCSD(T) is unsure, since its triples move it by 0.82 eV for this value.", "ωB97M-V": 3.49, "PBE0-D3(BJ)": 3.63, "r²SCAN-D4": 4.26, "B2GP-PLYP-D3(BJ)": 3.83, "CCSD(T)": 3.92}, {"member": "e⁻ + TiF2(OH)2 → TiF(OH)2⁻ + F (X = OH, hydroxo)", "note": "In the reference determinant of CCSD(T), TiF(OH)2⁻ is a mixture of spins (⟨S²⟩ is 0.47, against 0.00 for a pure singlet), which makes CCSD(T) less sure.", "ωB97M-V": 5.2, "PBE0-D3(BJ)": 5.34, "r²SCAN-D4": 5.69, "B2GP-PLYP-D3(BJ)": 5.41, "CCSD(T)": 5.38}], "agreement": {"margin": 0.05, "all methods": {"on_each_member's_sign": {"agree": 3, "disagree": 0}, "on_each_pair's_order": {"agree": 3, "disagree": 0}}, "PBE0-D3(BJ) against ωB97M-V": {"on_each_member's_sign": {"agree": 3, "disagree": 0}, "on_each_pair's_order": {"agree": 3, "disagree": 0}, "mean_difference": 0.09, "mean_absolute_difference_as_percent_of_the_mean_size": 2.1, "mean_absolute_difference_in_changes_between_members_as_percent_of_their_mean_size": 8.8}, "r²SCAN-D4 against ωB97M-V": {"on_each_member's_sign": {"agree": 3, "disagree": 0}, "on_each_pair's_order": {"agree": 3, "disagree": 0}, "mean_difference": 0.56, "mean_absolute_difference_as_percent_of_the_mean_size": 12.4, "mean_absolute_difference_in_changes_between_members_as_percent_of_their_mean_size": 20.5}, "B2GP-PLYP-D3(BJ) against ωB97M-V": {"on_each_member's_sign": {"agree": 3, "disagree": 0}, "on_each_pair's_order": {"agree": 3, "disagree": 0}, "mean_difference": 0.257, "mean_absolute_difference_as_percent_of_the_mean_size": 5.7, "mean_absolute_difference_in_changes_between_members_as_percent_of_their_mean_size": 7.6}, "CCSD(T) against ωB97M-V": {"on_each_member's_sign": {"agree": 3, "disagree": 0}, "on_each_pair's_order": {"agree": 3, "disagree": 0}, "mean_difference": 0.303, "mean_absolute_difference_as_percent_of_the_mean_size": 6.7, "mean_absolute_difference_in_changes_between_members_as_percent_of_their_mean_size": 14.6}}}]}